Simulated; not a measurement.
{"material": "amorphous Ta₅₅La₂₅Ti₂₀ oxide", "family": "optical oxide films and glasses", "design": {"base": "Ta", "second": "Ti", "second_percent": 20, "third": "La", "third_percent": 25, "fourth": null, "fourth_percent": 0}, "nominal_atomic_percent": {"La": 7.94, "O": 68.25, "Ta": 17.46, "Ti": 6.35}, "method": "One cell of this glass, which learned potentials quenched from the melt and DFT then relaxed. One cell's values scatter about the glass's. Springs kept the hot anions from pairing. So fast a quench leaves more disorder than a real glass has, and the composition may really crystallise or unmix. VASP then calculated the cells in r²SCAN+rVV10 at one k-point, without spin. A cell counts as relaxed if no force is over 0.15 eV/Å. A learned potential proposes how the ions follow a strain or a field, and directions in which it slides are pinned. That can leave one cell's modulus a fifth too high. The moduli are Voigt's averages, an upper bound. Neighbours are counted within 1.32 times the cation's usual distance to its three nearest anions, and their means are over the cations. The mean bond length averages each kind of bond's median. The formation energy is from the elements' crystals and molecules, whose runs had their own cutoff and k-meshes, with no correction. The electrons' responses are plain r²SCAN's. The spectrum is of independent electrons on a finer mesh, with the empty bands raised by HSE06's shift. Tauc's line is fitted where α is 30,000 to 200,000 per cm, and no gap is given where it ends well below the cells' lowest transitions. The index is at 633 nm, from ε∞ in a finite field, with that spectrum's dispersion.", "check_against_measurements": {"summary": "Against measurements on dense films and bulk glasses of oxides and oxynitrides, this method's mean error, and its root-mean-square error in a change, were: density 1% low and 5% (45 cases); Young's modulus 18% low and 21% (29 cases); index 1% high and 3% (34 cases); dielectric constant κ 3% low and 37% (76 cases); Tauc gap 13% low and 23% (31 cases, and 1 with no value). Over amorphous materials of all sorts, they were 1% high and 2% for 50 bond lengths, and 1% high and 13% for 53 coordination numbers. No formation energy or thermal conductivity was compared.", "properties": {"density": {"bar": "met", "least_change_taken_as_resolved": "12%"}, "Young's modulus": {"bar": "missed, with an error in a change of 21% (23% among films), against a bar of 11% and 64% for predicting no change", "least_change_taken_as_resolved": "26%"}, "refractive index": {"bar": "missed, with an error in a change of 4.1% among films, against a bar of 3.5% and 19% for predicting no change", "least_change_taken_as_resolved": "7%"}, "dielectric constant κ": {"bar": "missed, with an error in a change of 37% (45% among films), against a bar of 15% and 90% for predicting no change", "least_change_taken_as_resolved": "57%"}, "Tauc gap": {"bar": "missed, with an error in a change of 23%, against a bar of 9% and 39% for predicting no change", "least_change_taken_as_resolved": "26%"}, "mean bond length": {"bar": "missed, with an error in a change of 2.7% among films, against a bar of 2% and 22% for predicting no change", "least_change_taken_as_resolved": "4%"}, "mean coordination number": {"bar": "missed, with an error in a change of 13% (15% among films), against a bar of 10% and 69% for predicting no change", "least_change_taken_as_resolved": "17%"}}}, "atoms_in_the_cell": {"La": 8, "O": 71, "Ta": 18, "Ti": 7}, "density_g_per_cm3": 6.715, "youngs_modulus_gpa": 74.405, "mean_coordination": 6.061, "mean_bond_length_angstrom": 2.116, "formation_energy_ev_per_atom": -3.279, "static_dielectric_constant": 19.258, "refractive_index": 2.1, "tauc_gap_ev": 4.367, "bulk_modulus_gpa": 72.178, "shear_modulus_gpa": 28.01, "electronic_dielectric_constant": 4.241, "hse06_gap_between_levels_at_gamma_ev": 4.373, "failures": [], "structure_from_the_learned_potential": {"cubic_cell_side_angstrom": 11.342, "positions_angstrom": {"La": [[0.09, 7.798, 7.328], [9.912, 10.871, 9.949], [5.665, 0.846, 7.214], [1.945, 4.328, 2.424], [5.871, 3.3, 2.851], [9.6, 8.744, 3.731], [9.591, 4.272, 1.618], [0.854, 2.61, 10.229]], "O": [[1.248, 6.459, 1.114], [4.172, 9.202, 9.558], [2.73, 9.257, 3.75], [7.114, 1.474, 3.633], [0.556, 5.605, 6.247], [10.896, 3.268, 5.928], [6.178, 6.19, 0.555], [6.533, 1.877, 9.332], [9.919, 4.411, 7.945], [5.059, 5.463, 9.139], [1.064, 0.361, 9.387], [8.089, 0.537, 11.171], [1.468, 8.836, 9.579], [6.557, 7.544, 9.22], [7.631, 3.106, 1.074], [9.189, 6.96, 8.264], [3.558, 2.508, 2.719], [0.011, 9.441, 5.477], [6.147, 8.653, 3.751], [10.808, 5.078, 3.426], [5.641, 3.692, 10.734], [5.152, 6.813, 5.298], [3.093, 6.513, 8.158], [4.58, 10.352, 1.543], [7.932, 4.441, 9.658], [4.876, 10.155, 5.28], [1.73, 3.427, 8.03], [6.639, 5.204, 7.258], [1.924, 9.945, 7.317], [9.998, 1.685, 8.586], [7.588, 7.709, 6.201], [2.443, 6.232, 3.634], [3.182, 10.882, 11.071], [2.914, 4.505, 10.223], [7.507, 2.811, 7.341], [8.808, 6.466, 11.017], [3.117, 4.854, 6.37], [2.253, 8.699, 0.796], [10.037, 7.071, 5.337], [0.381, 8.261, 2.989], [3.817, 0.355, 8.359], [1.731, 0.698, 2.344], [5.984, 8.697, 0.326], [2.727, 2.097, 0.168], [4.123, 4.83, 1.594], [3.963, 7.084, 10.787], [4.189, 1.766, 5.692], [4.154, 0.302, 3.347], [10.492, 4.226, 10.737], [4.297, 7.944, 2.169], [0.308, 2.981, 1.453], [2.195, 7.85, 5.869], [1.803, 0.255, 5.079], [5.797, 3.958, 5.001], [10.725, 8.865, 0.069], [7.936, 7.869, 1.747], [1.876, 3.12, 4.602], [9.614, 9.541, 7.807], [8.191, 10.376, 4.527], [8.496, 4.7, 5.162], [5.357, 1.417, 0.947], [9.145, 1.343, 5.801], [6.693, 9.782, 7.298], [4.642, 8.123, 7.2], [8.27, 9.114, 9.978], [4.626, 3.232, 8.073], [10.224, 11.079, 2.995], [0.018, 6.558, 9.68], [9.772, 2.156, 2.935], [10.939, 0.764, 0.29], [6.707, 5.802, 3.296]], "Ta": [[1.319, 3.934, 6.266], [3.478, 0.866, 1.262], [8.1, 8.509, 8.04], [9.394, 2.69, 7.189], [4.088, 9.045, 0.15], [3.001, 1.503, 4.388], [11.21, 1.127, 2.045], [6.851, 1.867, 11.214], [4.511, 9.734, 3.389], [8.732, 0.761, 4.078], [5.958, 8.605, 5.851], [0.74, 7.795, 10.971], [6.259, 7.206, 2.194], [2.501, 10.605, 9.027], [6.421, 3.92, 8.673], [2.004, 7.654, 2.546], [9.623, 5.435, 9.566], [4.54, 5.15, 11.178]], "Ti": [[10.215, 5.32, 5.099], [7.49, 7.779, 10.953], [3.479, 6.732, 6.261], [1.688, 9.788, 5.49], [3.408, 4.529, 8.39], [6.727, 5.328, 5.433], [4.657, 7.425, 8.975]]}}, "structure_relaxed_by_dft": {"cubic_cell_side_angstrom": 11.303, "positions_angstrom": {"La": [[0.111, 7.782, 7.34], [9.947, 10.787, 9.926], [5.668, 0.894, 7.123], [1.951, 4.331, 2.387], [5.836, 3.239, 2.871], [9.581, 8.681, 3.67], [9.54, 4.232, 1.64], [0.833, 2.605, 10.192]], "O": [[1.291, 6.436, 1.139], [4.09, 9.164, 9.471], [2.766, 9.245, 3.745], [7.071, 1.44, 3.705], [0.512, 5.561, 6.257], [10.846, 3.185, 5.921], [6.166, 6.218, 0.498], [6.489, 1.874, 9.273], [9.912, 4.346, 7.957], [5.051, 5.466, 9.107], [1.066, 0.401, 9.314], [8.089, 0.553, 11.118], [1.341, 8.88, 9.554], [6.534, 7.554, 9.174], [7.577, 3.111, 1.114], [9.168, 6.905, 8.229], [3.53, 2.513, 2.673], [11.25, 9.423, 5.485], [6.134, 8.605, 3.714], [10.77, 5.098, 3.415], [5.624, 3.684, 10.682], [5.151, 6.791, 5.235], [3.102, 6.491, 8.079], [4.512, 10.341, 1.528], [7.914, 4.397, 9.654], [4.946, 10.183, 5.256], [1.727, 3.411, 8.018], [6.629, 5.224, 7.239], [1.918, 9.893, 7.261], [9.936, 1.635, 8.613], [7.582, 7.667, 6.189], [2.517, 6.208, 3.657], [3.166, 10.856, 10.993], [2.895, 4.519, 10.19], [7.487, 2.826, 7.299], [8.771, 6.447, 10.985], [3.077, 4.825, 6.316], [2.231, 8.698, 0.806], [9.989, 7.062, 5.311], [0.446, 8.245, 3.066], [3.831, 0.357, 8.293], [1.757, 0.665, 2.344], [5.95, 8.728, 0.301], [2.716, 2.114, 0.144], [4.16, 4.852, 1.607], [3.926, 7.078, 10.731], [4.07, 1.781, 5.69], [4.191, 0.353, 3.346], [10.449, 4.21, 10.747], [4.28, 7.932, 2.143], [0.307, 2.945, 1.497], [2.157, 7.816, 5.828], [1.724, 0.247, 5.02], [5.76, 3.943, 5.017], [10.643, 8.756, 0.176], [7.88, 7.854, 1.739], [1.81, 3.113, 4.537], [9.626, 9.484, 7.806], [8.134, 10.271, 4.504], [8.466, 4.678, 5.146], [5.359, 1.407, 0.933], [9.094, 1.242, 5.84], [6.71, 9.764, 7.275], [4.642, 8.097, 7.123], [8.253, 9.084, 9.948], [4.614, 3.251, 8.012], [10.194, 11.002, 3.009], [0.036, 6.514, 9.669], [9.715, 2.106, 2.957], [10.929, 0.731, 0.31], [6.711, 5.726, 3.248]], "Ta": [[1.303, 3.892, 6.243], [3.478, 0.884, 1.24], [8.078, 8.477, 8.026], [9.374, 2.633, 7.187], [4.056, 9.027, 0.121], [2.93, 1.498, 4.34], [11.186, 1.097, 2.067], [6.842, 1.882, 11.154], [4.531, 9.752, 3.377], [8.703, 0.709, 4.094], [5.986, 8.602, 5.81], [0.736, 7.767, 10.964], [6.206, 7.15, 2.194], [2.5, 10.588, 8.958], [6.4, 3.92, 8.642], [2.058, 7.633, 2.566], [9.596, 5.417, 9.542], [4.52, 5.155, 11.125]], "Ti": [[10.175, 5.322, 5.094], [7.476, 7.774, 10.97], [3.466, 6.695, 6.155], [1.627, 9.744, 5.442], [3.378, 4.53, 8.343], [6.702, 5.315, 5.424], [4.657, 7.414, 8.896]]}}, "run_times": ["melt and quench on the learned potential PET-MAD-S 1.6 (with VASP's single points, to correct its pressure), 6 runs (100 to 104 atoms): 5,820 to 10,568 s each on 4 vCPUs (AMD EPYC, Intel Xeon).", "r²SCAN+rVV10 relaxation in VASP, 6 runs (100 to 104 atoms): 832 to 3,554 s each on 16 vCPUs (AMD EPYC, Intel Xeon).", "r²SCAN response to a field in VASP, 4 runs (101 to 104 atoms): 2,796 to 4,347 s each on 16 vCPUs (AMD EPYC, Intel Xeon).", "r²SCAN response to a field in VASP (again, by damped steps, as the Born charges had missed their sum rule) (101 atoms): 3,078 s on 16 vCPUs (Intel Xeon).", "r²SCAN+rVV10 force constants in VASP, 4 runs (101 to 104 atoms): 1,143 to 2,572 s each on 16 vCPUs (AMD EPYC, Intel Xeon).", "r²SCAN+rVV10 elastic constants in VASP, 6 runs (100 to 104 atoms): 1,655 to 3,079 s each on 16 vCPUs (AMD EPYC).", "HSE06 levels in VASP, 4 runs (101 to 104 atoms): 238 to 587 s each on 16 vCPUs (AMD EPYC, Intel Xeon).", "r²SCAN optical spectrum in VASP, 4 runs (101 to 104 atoms): 1,203 to 1,486 s each on 16 vCPUs (AMD EPYC, Intel Xeon)."]}